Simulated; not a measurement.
{"formula": "CaYAuSe3", "space_group": "Pnma", "property": "orbital make-up of the electronic states", "method": {"name": "r²SCAN, with Löwdin's projections of the states", "program": "our DFT code", "known_error": "In our tests on 61 crystals, our DFT code and VASP agreed within 0.05 eV on a centre and 1 point on a share nine times in ten, but another choice of orbitals often changes a share by 10 to 60% of itself, and typically moves a centre by 0.1 eV, or by 0.3 for an early metal's d and 0.7 for a metal's p."}, "notes": ["Our DFT code projects the states on free atoms' orbitals, made orthogonal by Löwdin's method, and our own script averages over energy, so counts and shares are approximate.", "A shell's centre is the mean energy of the middle 80% of its filled states, over all its element's atoms, and its marks are the means around their 10% and 90% points. Its count includes its share of the bonds, so a formally empty shell has one too.", "Energies are from the valence-band top, and states are counted down to −12 eV, or −17 for Y 4d and Se 4p. A shell may have gaps between its marks, so its centre is a mean and needn't be a level. Weight in a distant band can pull a mark far out, and the centre too.", "The shares of the highest filled and the lowest empty state are means over any states that are degenerate with them. Those within 0.3 eV can differ, since a flatter band nearby can outweigh that state.", "The rest of the states lies in shells that aren't named, such as most elements' outer s, or in no orbital, as between the atoms. Most metals' empty p shells aren't projected on, so their neighbours' counts and shares take in part of that weight.", "The empty d shell of Ca is projected on for the shares, and not for the counts.", "The d shells of Ca and Y are wide enough to take in part of the neighbours' states, so their weight in the filled states can be too high.", "These states are calculated without spin–orbit coupling, which would split Au 5d and Se 4p."], "structure": {"cell": {"a": 13.516, "b": 4.033, "c": 10.853}, "sites": [["Ca", "4c", 0.2234, 0.25, 0.0551], ["Y", "4c", 0.0065, 0.25, 0.3247], ["Au", "4c", 0.014, 0.25, 0.9063], ["Se", "4c", 0.1121, 0.25, 0.5566], ["Se", "4c", 0.3584, 0.25, 0.7386], ["Se", "4c", 0.3621, 0.25, 0.3712]], "relaxed_in": "r²SCAN", "starting_structure": "a calculated one from the Open Quantum Materials Database"}, "values": {"filled_shells": {"Y 4d": {"electrons_per_atom": 1.9, "centre_eV": null, "lower_mark_eV": null, "upper_mark_eV": -1.6}, "Au 5d": {"electrons_per_atom": 9.7, "centre_eV": -4.15, "lower_mark_eV": -5.3, "upper_mark_eV": -1.8}, "Se 4p": {"electrons_per_atom": 4.9, "centre_eV": -2.79, "lower_mark_eV": -4.9, "upper_mark_eV": -1.2}}, "shares_within_0.3_eV_of_the_valence_band_top_percent": {"Se 4p": 65, "Au 5d": 27, "Ca 3d": 4, "Y 4d": 2, "the rest": 2}, "shares_within_0.3_eV_of_the_conduction_band_bottom_percent": {"Se 4p": 36, "Ca 3d": 13, "Y 4d": 13, "Au 5d": 2, "the rest": 36}, "shares_of_the_highest_filled_state_percent": {"Se 4p": 71, "Au 5d": 24, "Ca 3d": 3, "Y 4d": 1, "the rest": 1}, "shares_of_the_lowest_empty_state_percent": {"Se 4p": 40, "Ca 3d": 11, "Y 4d": 6, "Au 5d": 4, "the rest": 38}}, "ground_state": {"method": "r²SCAN", "program": "our DFT code", "energy_above_hull_meV_per_atom": 68, "magnetic_order": "none"}, "notes_on_the_results": {"notes": ["Part of Y 4d lies far down, among the s bands, which pull its lower mark down to −11.4 eV, and can pull its centre too, which comes out at −3.68 eV, so neither is given as a value.", "The remaining notes are on the crystal's structure and ground state.", "At its size, the gap in r²SCAN is typically 20 to 40% too narrow, by our tests, and can be under half the real one."]}, "run_times": {"this_property": ["Our DFT code, r²SCAN single point with density of states, 2 runs (24 atoms, 63 k-points, 280-point k-mesh for the density of states): 2.0 min each on 16 vCPUs (Intel Xeon).", "Of these, the runs added for the analysis of the shells (methods run: r²SCAN) used 31 vCPU-minutes.", "Of these, the runs added for the analysis of the band edges (methods run: r²SCAN) used 31 vCPU-minutes.", "A calculation may also rest on runs that weren't added for it."]}}